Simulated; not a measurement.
{"formula": "RbGdW2O8", "space_group": "C2/c", "property": "electronic permittivity and Born charges", "method": {"name": "HSE06 perturbation theory, with the ions held, on the structure from r²SCAN, in its magnetic order", "program": "dft", "known_error": "In our tests of HSE06 on 15 magnetic insulators, beside four in which it gave no value or didn't finish, the electronic permittivity was typically 6% from the measured one, and no crystal's mean error was much over 10%, except in two compounds of Eu, whose values were 20 and 51% too high."}, "notes": ["The indices and the reflectance, at normal incidence, hold well below the gap and above the vibrations, and the polarisability is by Clausius and Mossotti's relation. A single permittivity is a mean over directions, and the single index and the reflectance follow from the mean electronic permittivity. The principal indices are listed lowest first, and the birefringence is their spread.", "Tensors have x along a and y in the plane of a and b, and a Born tensor is that of the atom at its site's listed position, with a row for each direction of the field. An element's sites are numbered in the structure's order.", "The structure's stability wasn't tested in HSE06.", "The values leave out spin–orbit coupling.", "The remaining notes are on the crystal's structure and ground state.", "In a wide-gap oxide of Ti, V, Nb, Ta, Mo or W, the gap in r²SCAN is typically 0 to 15% below the measured edge of absorption, by our tests.", "r²SCAN can choose the wrong magnetic order, or give one to a crystal that really has none."], "caution": "The crystal's structure or ground state is in some doubt; see the notes after the results.", "structure": {"cell": {"a": 10.729, "b": 10.537, "c": 7.604, "beta": 130.53}, "sites": [["Rb", "4e", 0, 0.1977, 0.25], ["Gd", "4e", 0, 0.7726, 0.25], ["W", "8f", 0.1942, 0.499, 0.732], ["O", "8f", 0.0237, 0.3931, 0.9719], ["O", "8f", 0.1301, 0.0785, 0.6939], ["O", "8f", 0.1881, 0.4291, 0.4379], ["O", "8f", 0.2273, 0.1569, 0.1317]], "relaxed_in": "r²SCAN", "starting_structure": "a measured one from the Crystallography Open Database"}, "values": {"electronic_permittivity": 3.91, "refractive_index": 1.98, "principal_refractive_indices": [1.951, 1.981, 2.003], "birefringence": 0.052, "reflectance_below_the_gap": 0.108, "electronic_polarisability_Å3_per_formula_unit": 19.2, "electronic_permittivity_tensor": [[3.98, 0, -0.04], [0, 3.81, 0], [-0.04, 0, 3.96]], "born_charges_e": [{"site": "Rb", "mean": 1.31, "tensor": [[1.2, 0, 0.09], [0, 1.48, 0], [0.1, 0, 1.24]]}, {"site": "Gd", "mean": 4.74, "tensor": [[4.49, 0, -0.17], [0, 5.48, 0], [-0.05, 0, 4.26]]}, {"site": "W", "mean": 5.84, "tensor": [[6.3, -0.23, -0.27], [0.48, 5.08, -0.5], [-0.26, -0.26, 6.14]]}, {"site": "O1", "mean": -2.42, "tensor": [[-1.92, 0.31, -0.73], [0.4, -2.4, -0.76], [-0.58, -0.78, -2.94]]}, {"site": "O2", "mean": -2.19, "tensor": [[-3.49, 1.58, -0.33], [1.49, -1.89, 0.23], [-0.4, 0.35, -1.2]]}, {"site": "O3", "mean": -2.05, "tensor": [[-2.37, -0.54, 1.6], [-0.28, -1.16, 0.29], [1.47, 0.55, -2.62]]}, {"site": "O4", "mean": -2.2, "tensor": [[-1.36, 0.28, -0.24], [0.06, -3.11, 1.22], [-0.26, 1.36, -2.13]]}]}, "ground_state": {"method": "r²SCAN", "program": "dft", "energy_above_hull_meV_per_atom": 0, "magnetic_order": "antiferromagnetic", "kind_of_order_is_decided_in_this_method": false}, "notes_on_the_results": {"notes": ["The remaining notes are on the crystal's structure and ground state.", "Learned potentials relaxed some other structures of this formula and put them higher, and DFT didn't calculate them, so one may still be lower.", "The magnetic order is undecided, since the lowest states are too close to rank with confidence."]}, "run_times": {"this_property": ["HSE06 single point (24 atoms, 2×2×2 k-mesh, spin-polarised): 26 s on 16 vCPUs (AMD EPYC).", "HSE06 DFPT permittivity and Born charges with their ground state (24 atoms, 2×2×2 k-mesh, further k-points of its own for the field's response, spin-polarised): 5.2 min on 16 vCPUs (AMD EPYC).", "Together these used 90 vCPU-minutes."]}}